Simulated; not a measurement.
{"formula": "La2Au4ZnSi3", "space_group": "P-4m2", "property": "Mössbauer parameters", "of": {"nucleus": "197Au"}, "method": {"name": "r²SCAN", "program": "dft", "known_error": "Those of linear gold(I) were 11 to 38% too small, and those of square-planar gold(III) up to 1.9 mm/s off, most of all where the measured one is near zero."}, "notes": ["Spin–orbit coupling is left out, which can move the gradients at and beside Au. In our tests it moved some heavy elements' by next to nothing, and Bi's in Bi₂Se₃ by over half.", "The line was fitted to shifts from −1.47 to +2.45 mm/s, so one outside that range may be further off."], "values": {"sites": {"Au1": {"isomer_shift_mm_per_s": null, "quadrupole_splitting_mm_per_s": -1.76, "Vzz_1e21_V_per_m2": -16.6, "asymmetry": 0, "Vzz_axis": "along c"}, "Au2": {"isomer_shift_mm_per_s": null, "quadrupole_splitting_mm_per_s": -1.43, "Vzz_1e21_V_per_m2": -13.5, "asymmetry": 0, "Vzz_axis": "along c"}, "Au3": {"isomer_shift_mm_per_s": null, "quadrupole_splitting_mm_per_s": 0.71, "Vzz_1e21_V_per_m2": 6.58, "asymmetry": 0.36, "Vzz_axis": "at right angles to c"}}}, "structure": {"cell": {"a": 4.372, "c": 10.355}, "sites": [["La", "2g", 0, 0.5, 0.2478], ["Au", "1a", 0, 0, 0], ["Au", "1b", 0.5, 0.5, 0], ["Au", "2g", 0, 0.5, 0.6294], ["Zn", "1c", 0.5, 0.5, 0.5], ["Si", "1d", 0, 0, 0.5], ["Si", "2g", 0, 0.5, 0.8667]], "relaxed_in": "r²SCAN", "starting_structure": "a calculated one from the Alexandria database"}, "ground_state": {"method": "r²SCAN", "program": "dft", "energy_above_hull_meV_per_atom": 0, "magnetic_order": "none"}, "notes_on_the_results": {"notes": ["The parameters are for atoms at rest. Velocities are for the γ ray of 77.3 keV. The splitting has the sign of eQVzz, for the ground level's tabulated quadrupole moment Q of +547 mb (Stone, IAEA, INDC(NDS)-0833, 2021). A site's number counts its element's sites in the structure's order.", "At Au1 the isomer shift comes out as +2.63 mm/s.", "At Au2 the isomer shift comes out as +2.66 mm/s.", "At Au3 the isomer shift comes out as +4.44 mm/s.", "By Löwdin's projections in the DFT code, Au1's d orbitals hold 9.56 electrons, and dxy + dx²−y² − (dxz + dyz)/2 − dz² is +0.04, with z along the axis of Vzz; Au2's d orbitals hold 9.56 electrons, and dxy + dx²−y² − (dxz + dyz)/2 − dz² is +0.03, with z along the axis of Vzz; Au3's d orbitals hold 9.55 electrons, and dxy + dx²−y² − (dxz + dyz)/2 − dz² is −0.05, with z along the axis of Vzz. These counts move charge from anions to cations, so they compare only between sites with like neighbours, and to about 0.03 electron. A positive imbalance makes Vzz more positive, but uneven p orbitals, which aren't counted, often outweigh it.", "The isomer shift is against a source in Pt, from the density at the nucleus by a straight line that is fitted to the measured shifts of 12 sites. It misses those by nearly a fifth of their range, so the shift isn't given as a value."]}, "run_times": {"this_property": ["r²SCAN single point with electric field gradients (10 atoms, 1,960 k-points): 2.8 min on 4 vCPUs (Intel Xeon).", "r²SCAN single point with electric field gradients on a coarser k-mesh as a check (10 atoms, 968 k-points): 62 s on 4 vCPUs (Intel Xeon).", "r²SCAN single point (10 atoms, 432 k-points): 46 s on 4 vCPUs (AMD EPYC).", "Together these used 18 vCPU-minutes."]}}